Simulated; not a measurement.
{"formula": "Ca2SnSb4", "space_group": "P-4m2", "property": "optical response and colour of a metal", "method": {"name": "r²SCAN+rVV10", "program": "dft", "known_error": "In our tests on 21 metals, its reflectance near 633 nm missed the measured one by 4 percentage points in the median, but by 19 to 28 in copper, TiN and AuAl₂, and in an earlier test by 38 in VN."}, "notes": ["The spectrum is that of independent particles, without local fields or spin–orbit coupling. The free electrons' damping isn't calculated, but taken as 0.1 eV. The transitions between bands are smeared by 0.1 eV, and their lifetimes, which would smooth peaks and dips, are left out.", "A reflectance is a flat surface's at normal incidence, and the colour is that of its mirror reflection in daylight. They and ε are means over polarisations. The film is free-standing and has that mean ε, and the sunlight is AM1.5G. The sphere is far smaller than the wavelength, and a value for a range is a mean over photon energy. The dip is the lowest clear local minimum from 390 to 750 nm, and its place is only rough.", "The lowest plasmon is taken as the first energy at which ε₁ rises through zero with an ε₂ under 2, or under 5 if that zero is sharp. The strongest peak of energy loss can lie far higher. Over 8 eV ε₁ often grazes zero, so the plasmon can be many eV wide, and another zero could have counted. Its energy hasn't been tested against measurement."], "structure": {"cell": {"a": 4.324, "c": 11.179}, "sites": [["Ca", "2g", 0, 0.5, 0.2752], ["Sn", "1a", 0, 0, 0], ["Sb", "1c", 0.5, 0.5, 0.5], ["Sb", "1d", 0, 0, 0.5], ["Sb", "2g", 0, 0.5, 0.8317]], "relaxed_in": "r²SCAN+rVV10", "starting_structure": "a calculated one from the Alexandria database"}, "values": {"unscreened_plasma_energy_of_free_electrons_eV": 4.4, "least_unscreened_plasma_energy_over_polarisations_eV": 1.31, "polarisation_of_plasmon_and_onset": "across c", "lowest_plasmon_eV": 14.04, "interband_onset_eV": null, "reflectance_percent": {"450 nm": 45, "550 nm": 37, "633 nm": 43, "650 nm": 46}, "permittivity_at_633_nm": {"ε1": 1.7, "ε2": 10}, "dip_in_reflectance": {"wavelength_nm": 580, "reflectance_percent": 36}, "interband_ε2": {"0.5 eV": 15, "0.75 eV": 9.2, "1 eV": 12, "1.25 eV": 15, "1.5 eV": 14, "2 eV": 9.8, "3 eV": 20, "5 eV": 7.4}, "colour_CIELAB": {"L*": 68, "a*": 6, "b*": -8, "C*": 11}, "sunlight_absorbed_by_an_opaque_piece_percent": 47, "daylight_through_a_10_nm_film_percent": 39, "width_of_hyperbolic_range_eV": 0.69, "absorption_of_a_small_sphere_in_water_um2_per_um3": {"400 to 700 nm": 15, "700 to 1350 nm": 7.4}, "mean_interband_ε2_from_800_to_2500_nm": 13}, "ground_state": {"method": "r²SCAN+rVV10", "program": "dft", "energy_above_hull_meV_per_atom": 53, "magnetic_order": "none"}, "notes_on_the_results": {"notes": ["The free electrons' plasma energy is 4.40 eV (5.3 across c and 1.3 along c). The plasmon is given for light polarised across c, where the crystal conducts best. That polarisation's ε₁ first rises through zero at 2.01 eV, but with an ε₂ of 7.4 that is too damped to count as a plasmon. The lowest zero that is sharp, or has little loss, is the plasmon at 14.04 eV.", "Up to 8 eV, the mean ε₂ of the transitions between bands has local peaks of 16 at 1.3 eV and 20 at 3.0 eV. For light polarised across c, the ε₂ of the transitions between bands is already over 1 at 0.3 eV, the lowest energy that is looked at, so no onset is given. A clear window, in which it stays under 1 just above the plasmon, is looked for only where the plasmon lies under 5 eV.", "At 633 nm, by axis, ε is −1.2 + 7.8i across c and 7.5 + 16i along c. Depending on the polarisation, it reflects 42% across c and 45% along c, a contrast of 3 points.", "Between 0.5 and 5 eV, a small sphere of it in water absorbs with its most prominent peak at 1.96 eV, where its cross-section for each volume is 19 μm² per μm³ and ε is −1.1 + 7.8i for the polarisation that absorbs most. By 5 eV that cross-section has risen further, to 70. The sphere's plasmon needs ε₁ near −3.5 and a small ε₂.", "From 0.32 eV to 1.01 eV the crystal is hyperbolic: ε₁ is negative for one polarisation and positive for another, and in both larger in size than ε₂. The loss matters least at 0.42 eV, where ε is −158 + 53i across c and 13 + 4.2i along c. Its lower end is set by the positive ε₁, and just beyond it ε is 5.4 + 6.7i along c. Its upper end is set by the negative ε₁, and just beyond it ε is −17 + 17i across c."]}, "run_times": {"this_property": ["r²SCAN+rVV10 single point with independent-particle optics (7 atoms, 294 k-points, 147-point k-mesh for the optics, 115 bands, k·p interpolation between the k-points): 2.2 min on 4 vCPUs (Intel Xeon)."]}}